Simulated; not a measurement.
{"formula": "Fe7(HPO4)4(PO4)2", "space_group": "P-1", "property": "orbital make-up of the electronic states", "method": {"name": "r²SCAN+U (U = 2.5 eV on Fe), with Löwdin's projections of the states", "program": "our DFT code", "known_error": "In our tests on eleven compounds of Cr to Ni, VASP's U, which acts on other orbitals than our DFT code's, gave the d states 1 to 9 points more of the valence edge, in one made the lowest empty state another band's, and moved the d states' centre up by up to 0.4 eV and the anion's p down by up to 0.6 in the five where those were compared, while another choice of orbitals often changes a share by 10 to 60% of itself."}, "notes": ["Our DFT code projects the states on free atoms' orbitals, made orthogonal by Löwdin's method, and our own script averages over energy, so counts and shares are approximate.", "A shell's centre is the mean energy of the middle 80% of its filled states, over all its element's atoms, and its marks are the means around their 10% and 90% points. Its count includes its share of the bonds, so a formally empty shell has one too.", "Energies are from the valence-band top, and states are counted down to −12 eV. A shell may have gaps between its marks, so its centre is a mean and needn't be a level. Weight in a distant band can pull a mark far out, and the centre too.", "The U lowers the filled states of the shell that it acts on and raises the empty ones, so these figures depend on its size.", "The shares of the highest filled and the lowest empty state are means over any states that are degenerate with them. Those within 0.3 eV can differ, since a flatter band nearby can outweigh that state.", "The rest of the states lies in shells that aren't named, such as most elements' outer s, or in no orbital, as between the atoms. Most metals' empty p shells aren't projected on, so their neighbours' counts and shares take in part of that weight.", "The remaining notes are on the crystal's structure and ground state.", "In our tests on oxides, the gap in r²SCAN with a U missed measured ones by 0.5 eV on average, and was about as often too wide as too narrow.", "r²SCAN+U can choose the wrong magnetic order, or give one to a crystal that really has none."], "caution": "Some of these results are doubtful; see the notes after them.", "structure": {"cell": {"a": 6.606, "b": 8.024, "c": 9.445, "alpha": 103.32, "beta": 109.65, "gamma": 101.39}, "sites": [["Fe", "1a", 0, 0, 0], ["Fe", "2i", 0.0554, 0.7097, 0.5145], ["Fe", "2i", 0.2662, 0.8079, 0.2758], ["Fe", "2i", 0.3909, 0.4569, 0.1182], ["H", "2i", 0.1833, 0.8773, 0.8095], ["H", "2i", 0.3375, 0.258, 0.5806], ["P", "2i", 0.0855, 0.5812, 0.8306], ["P", "2i", 0.2263, 0.1426, 0.7779], ["P", "2i", 0.4073, 0.2215, 0.3692], ["O", "2i", 0.0157, 0.1651, 0.6613], ["O", "2i", 0.0569, 0.545, 0.6559], ["O", "2i", 0.1022, 0.7796, 0.9025], ["O", "2i", 0.1218, 0.5427, 0.1651], ["O", "2i", 0.2155, 0.9369, 0.7298], ["O", "2i", 0.2321, 0.1862, 0.9456], ["O", "2i", 0.2727, 0.0424, 0.2322], ["O", "2i", 0.2571, 0.255, 0.4693], ["O", "2i", 0.3016, 0.5416, 0.921], ["O", "2i", 0.3818, 0.7966, 0.5097], ["O", "2i", 0.4345, 0.2429, 0.7582], ["O", "2i", 0.4529, 0.3735, 0.3068]], "relaxed_in": "r²SCAN+U (U = 2.5 eV on Fe)", "starting_structure": "a measured one from the Crystallography Open Database"}, "values": {"filled_shells": {"Fe 3d": {"electrons_per_atom": 6.2, "centre_eV": -3.53, "lower_mark_eV": -6.5, "upper_mark_eV": -0.6}, "H 1s": {"electrons_per_atom": 0.4, "centre_eV": -9.8, "lower_mark_eV": -11.2, "upper_mark_eV": -6.3}, "P 3p": {"electrons_per_atom": 1.1, "centre_eV": -7.25, "lower_mark_eV": -9.2, "upper_mark_eV": -4.2}, "O 2p": {"electrons_per_atom": 5.1, "centre_eV": -5.1, "lower_mark_eV": -8.8, "upper_mark_eV": -2.5}}, "shares_within_0.3_eV_of_the_valence_band_top_percent": {"Fe 3d": 91, "O 2p": 8, "the rest": 1}, "shares_within_0.3_eV_of_the_conduction_band_bottom_percent": {"Fe 3d": 93, "O 2p": 3, "P 3p": 1, "the rest": 4}, "shares_of_the_highest_filled_state_percent": {"Fe 3d": 92, "O 2p": 7, "the rest": 1}, "shares_of_the_lowest_empty_state_percent": {"Fe 3d": 93, "O 2p": 2, "P 3p": 1, "the rest": 4}, "other_spins_edge_below_the_valence_band_top_eV": 0.15, "other_spins_edge_above_the_conduction_band_bottom_eV": 0.14, "top_and_bottom_have_opposite_spins": false}, "ground_state": {"method": "r²SCAN+U", "program": "our DFT code", "energy_above_hull_meV_per_atom": 3, "magnetic_order": "ferrimagnetic", "kind_of_order_is_decided_in_this_method": false}, "notes_on_the_results": {"notes": ["What a shell has below the lowest energy that is counted, as in the 2s bands of N, O and F, is left out, so its count can be short. That limit may run through a band here, so the marks and centres of H 1s may depend on it.", "The remaining notes are on the crystal's structure and ground state.", "The magnetic order is undecided, since the lowest states are too close to rank with confidence.", "The electrons with a U may settle in several states, and this is the lowest that a search found in this cell."]}, "run_times": {"this_property": ["Our DFT code, r²SCAN+U single point with density of states (41 atoms, 60 k-points, 560-point k-mesh for the density of states, spin-polarised): 6.5 min on 16 vCPUs (AMD EPYC)."]}}